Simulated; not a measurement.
{"formula": "Fe", "space_group": "Im-3m", "property": "the elastic constants, and the bulk, shear and Young's moduli", "method": {"name": "small strains, starting from the crystal as relaxed in OFR2", "program": "VASP 6.6.1", "run_in": "OFR2", "as_run": ["VASP strained the relaxed crystal, in OFR2."], "in_general": "The cell is strained slightly along each independent direction, its atoms are relaxed, and the elastic constants are read from the stresses, in the ground state's own method and magnetic order. The moduli are Hill's means for a dense polycrystal at 0 K. They say how a perfect crystal gives at first, and nothing of when it yields or breaks. Our DFT code, VASP or ABINIT gives the forces and stresses, and our own scripts fit the constants to them. Outside our DFT code they also relax the atoms, and they correct VASP's stress for its cutoff."}, "notes": ["VASP strained the relaxed crystal, in OFR2."], "caution": "Some of these results are doubtful; see the notes after them.", "structure": {"cell": {"a": 2.797}, "sites": [["Fe", "2a", 0, 0, 0]], "relaxed_in": "OFR2", "starting_structure": "a measured one from the Crystallography Open Database"}, "values": {"bulk_modulus_in_GPa": null, "shear_modulus_in_GPa": null, "Young's_modulus_in_GPa": null}, "notes_on_the_results": {"notes": ["Stiffness: no reliable result. A strained cell lies 4.5 meV per atom lower than it would if its stress were linear in the strain, so the stresses give no reliable elastic constants. That can happen where a strain lets an open shell's orbitals or spins settle into another state, or where the crystal is near an instability.", "A linear fit to the stresses all the same gives, in GPa, C₁₁ = 331, C₁₂ = 177, C₄₄ = 118 (atoms relaxed under strains of about 2%). Hill's mean of those gives a bulk modulus of 228 GPa and a shear modulus of 99.2 GPa. These numbers may be far off, and don't count as results."]}, "run_times": {"this_calculation": ["The learned potential PET-OMat, finite-difference Hessian to precondition DFT's relaxation, 3 runs (1 atom): 1 s each on 4 vCPUs (Intel Xeon), summing to 3 s.", "VASP, OFR2 relaxation in a fixed cell for the elastic constants, 2 runs (1 atom, 34×34×34 k-mesh, spin-polarised, 1 step): 3.5 to 5.4 min each on 32 vCPUs.", "VASP, OFR2 relaxation in a fixed cell for the elastic constants (1 atom, 34×34×34 k-mesh, spin-polarised, 1 step): 2.1 min on 16 vCPUs (Intel Xeon).", "Together these used 5.3 vCPU-hours."]}}